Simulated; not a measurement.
{"material": "amorphous Si₀.₇Al₀.₃O₁.₁₃N₀.₄₈ on GaN", "family": "amorphous insulators on GaN and silicon carbide", "design": {"channel": "GaN", "host": "Si", "guest": "Al", "share": 0.3, "nitrogen": 0.3}, "what": "one periodic stack of amorphous Si₀.₇Al₀.₃O₁.₁₃N₀.₄₈ and GaN(0001), with two interfaces", "formula": "Al15Ga120H18N147O61Si35", "method": "Quenched from the melt with the learned potential PET-MAD, and partly relaxed in r²SCAN with the channel's inner planes held. The barriers use this stack's line-up, HSE06 edges for the channel, and dielectric-dependent PBE0 edges for the vibrating glass. The channel is two mirrored halves, whose backs are capped with hydrogen and face each other across a gap.", "check_against_measurements": {"summary": "Barriers for holes were compared with 18 photoemission values from three groups, mostly of simple oxides on GaN. A change of insulator within one group's values was 0.63 eV off, against 1.03 eV for predicting no change, but among the metal oxides alone it was hardly better than predicting no change. Barriers for electrons failed the same check (1.6 eV off, no better than no change), and oxynitrides, the interface's own dipole and the other properties are unchecked.", "properties": {"barrier for holes": {"bar": "missed, with an error in a change of 0.63 eV, where 0.5 was allowed and predicting no change gives 1.03", "least_change_taken_as_resolved": "0.65 eV"}}, "failed": {"barrier for electrons": "an error in a change of 1.63 eV, against a bar of 0.50 and 1.60 for predicting no change"}}, "known_limit": "Against 12 measured cases on GaN and SiC, ten of this method's conduction edges were within about 0.8 eV, as often high as low. MgO's was about 3 eV too low, and that of an oxide of Al and Ti 1.5 eV too high. So a change in the barrier for electrons between insulators was no better than predicting none.", "caveats": ["By our own rule, a cell is partly crystallised if its cations' strongest Bragg peak is over half a perfect crystal's. Glassy ones have 0.15 to 0.4 of it, and some lie between.", "The hybrid's gaps of these glasses can miss those of real films by about 2 eV either way. Silica's is 9.9 eV against a measured 8.9 (Afanas'ev and Stesmans, 2000), and MgO's barriers on GaN are 2.3 eV for holes and 0.1 for electrons, against a measured 1.2 and 2.8 (Supardan and colleagues, 2019)."], "against_photoemission": "This very pair wasn't compared. In the check's SiO₂ on GaN, the barrier for holes is within 0.1 eV of the median of 2 series of measurements (whose values span 1.2 eV). Nitrogen moves the valence edge, and this design may miss by another amount.", "quench_ps": 13.8, "partly_crystallised": false, "strongest_bragg_peak_of_the_cations": 0.242, "barriers_ev": {"electrons": 3.353, "holes": 0.093}, "r2scan_gap_at_one_k_point_ev": 0.716, "largest_force_left_ev_angstrom": 0.052, "structure_from_learned_potential": {"lattice_angstrom": [[9.567, 5.524, 0.0], [-9.567, 5.524, 0.0], [0.0, 0.0, 47.241]], "sites_fractional": [["Ga", 0.9951, 0.4972, 0.5924], ["Ga", 0.1693, 0.838, 0.5883], ["Ga", 1.0, 0.01, 0.5893], ["Ga", 0.1696, 0.3443, 0.5926], ["Ga", 0.3425, 0.6738, 0.5922], ["Ga", 0.3339, 0.1688, 0.5906], ["Ga", 0.4987, 0.4948, 0.598], ["Ga", 0.6694, 0.8406, 0.5972], ["Ga", 0.5016, 0.0044, 0.5931], ["Ga", 0.6656, 0.3416, 0.5944], ["Ga", 0.8385, 0.6629, 0.597], ["Ga", 0.8394, 0.1684, 0.5944], ["N", 0.1678, 0.6677, 0.5824], ["N", 0.3342, 0.0008, 0.5777], ["N", 0.1671, 0.1749, 0.5803], ["N", 0.3395, 0.5059, 0.5802], ["N", 0.5056, 0.839, 0.5794], ["N", 0.4988, 0.3351, 0.5793], ["N", 0.6701, 0.6686, 0.5849], ["N", 0.8308, 0.9981, 0.5791], ["N", 0.6712, 0.1732, 0.582], ["N", 0.835, 0.5023, 0.5787], ["N", 0.0011, 0.8398, 0.5819], ["N", 0.0021, 0.3369, 0.5788], ["Ga", 0.1668, 0.6651, 0.5385], ["Ga", 0.335, 0.0008, 0.5371], ["Ga", 0.1673, 0.1687, 0.538], ["Ga", 0.3354, 0.5005, 0.539], ["Ga", 0.5018, 0.8346, 0.5387], ["Ga", 0.5013, 0.3352, 0.5386], ["Ga", 0.6666, 0.6667, 0.5412], ["Ga", 0.831, 0.9992, 0.5381], ["Ga", 0.6679, 0.1685, 0.5397], ["Ga", 0.8328, 0.4998, 0.5384], ["Ga", 0.9981, 0.8326, 0.5384], ["Ga", 0.9998, 0.3332, 0.5382], ["N", 0.0, 0.5, 0.5254], ["N", 0.1667, 0.8333, 0.5254], ["N", 0.0, 0.0, 0.5254], ["N", 0.1667, 0.3333, 0.5254], ["N", 0.3333, 0.6667, 0.5254], ["N", 0.3333, 0.1667, 0.5254], ["N", 0.5, 0.5, 0.5254], ["N", 0.6667, 0.8333, 0.5254], ["N", 0.5, 0.0, 0.5254], ["N", 0.6667, 0.3333, 0.5254], ["N", 0.8333, 0.6667, 0.5254], ["N", 0.8333, 0.1667, 0.5254], ["Ga", 0.0, 0.5, 0.484], ["Ga", 0.1667, 0.8333, 0.484], ["Ga", 0.0, 0.0, 0.484], ["Ga", 0.1667, 0.3333, 0.484], ["Ga", 0.3333, 0.6667, 0.484], ["Ga", 0.3333, 0.1667, 0.484], ["Ga", 0.5, 0.5, 0.484], ["Ga", 0.6667, 0.8333, 0.484], ["Ga", 0.5, 0.0, 0.484], ["Ga", 0.6667, 0.3333, 0.484], ["Ga", 0.8333, 0.6667, 0.484], ["Ga", 0.8333, 0.1667, 0.484], ["N", 0.1667, 0.6667, 0.4704], ["N", 0.3333, 1.0, 0.4704], ["N", 0.1667, 0.1667, 0.4704], ["N", 0.3333, 0.5, 0.4704], ["N", 0.5, 0.8333, 0.4704], ["N", 0.5, 0.3333, 0.4704], ["N", 0.6667, 0.6667, 0.4704], ["N", 0.8333, 1.0, 0.4704], ["N", 0.6667, 0.1667, 0.4704], ["N", 0.8333, 0.5, 0.4704], ["N", 0.0, 0.8333, 0.4704], ["N", 1.0, 0.3333, 0.4704], ["Ga", 0.1667, 0.6667, 0.429], ["Ga", 0.3333, 1.0, 0.429], ["Ga", 0.1667, 0.1667, 0.429], ["Ga", 0.3333, 0.5, 0.429], ["Ga", 0.5, 0.8333, 0.429], ["Ga", 0.5, 0.3333, 0.429], ["Ga", 0.6667, 0.6667, 0.429], ["Ga", 0.8333, 1.0, 0.429], ["Ga", 0.6667, 0.1667, 0.429], ["Ga", 0.8333, 0.5, 0.429], ["Ga", 0.0, 0.8333, 0.429], ["Ga", 1.0, 0.3333, 0.429], ["N", 0.0, 0.5, 0.4154], ["N", 0.1667, 0.8333, 0.4154], ["N", 0.0, 0.0, 0.4154], ["N", 0.1667, 0.3333, 0.4154], ["N", 0.3333, 0.6667, 0.4154], ["N", 0.3333, 0.1667, 0.4154], ["N", 0.5, 0.5, 0.4154], ["N", 0.6667, 0.8333, 0.4154], ["N", 0.5, 0.0, 0.4154], ["N", 0.6667, 0.3333, 0.4154], ["N", 0.8333, 0.6667, 0.4154], ["N", 0.8333, 0.1667, 0.4154], ["Ga", 0.0, 0.5, 0.374], ["Ga", 0.1667, 0.8333, 0.374], ["Ga", 0.0, 0.0, 0.374], ["Ga", 0.1667, 0.3333, 0.374], ["Ga", 0.3333, 0.6667, 0.374], ["Ga", 0.3333, 0.1667, 0.374], ["Ga", 0.5, 0.5, 0.374], ["Ga", 0.6667, 0.8333, 0.374], ["Ga", 0.5, 0.0, 0.374], ["Ga", 0.6667, 0.3333, 0.374], ["Ga", 0.8333, 0.6667, 0.374], ["Ga", 0.8333, 0.1667, 0.374], ["N", 0.1667, 0.6667, 0.3605], ["N", 0.3333, 1.0, 0.3605], ["N", 0.1667, 0.1667, 0.3605], ["N", 0.3333, 0.5, 0.3605], ["N", 0.5, 0.8333, 0.3605], ["N", 0.5, 0.3333, 0.3605], ["N", 0.6667, 0.6667, 0.3605], ["N", 0.8333, 1.0, 0.3605], ["N", 0.6667, 0.1667, 0.3605], ["N", 0.8333, 0.5, 0.3605], ["N", 0.0, 0.8333, 0.3605], ["N", 1.0, 0.3333, 0.3605], ["H", 0.3333, 1.0, 0.3389], ["H", 0.1667, 0.1667, 0.3389], ["H", 0.3333, 0.5, 0.3389], ["H", 0.5, 0.8333, 0.3389], ["H", 0.6667, 0.6667, 0.3389], ["H", 0.6667, 0.1667, 0.3389], ["H", 0.8333, 0.5, 0.3389], ["H", 0.0, 0.8333, 0.3389], ["H", 1.0, 0.3333, 0.3389], ["Ga", 0.0038, 0.4958, 0.9995], ["Ga", 0.1624, 0.8238, 0.9991], ["Ga", 0.9947, 0.9935, 0.0037], ["Ga", 0.1702, 0.3246, 0.9987], ["Ga", 0.334, 0.6655, 0.0019], ["Ga", 0.3281, 0.1559, 0.0011], ["Ga", 0.4977, 0.4987, 0.9978], ["Ga", 0.6626, 0.8317, 0.9981], ["Ga", 0.4915, 0.9937, 0.0012], ["Ga", 0.6678, 0.3311, 0.0001], ["Ga", 0.8318, 0.665, 0.9994], ["Ga", 0.8264, 0.1596, 0.0018], ["N", 0.1646, 0.6595, 0.0147], ["N", 0.3261, 0.9928, 0.0149], ["N", 0.1668, 0.1629, 0.015], ["N", 0.3298, 0.4939, 0.0127], ["N", 0.4977, 0.8304, 0.0149], ["N", 0.4975, 0.3288, 0.0115], ["N", 0.6628, 0.6652, 0.0132], ["N", 0.8263, 0.9957, 0.0141], ["N", 0.6646, 0.1648, 0.0138], ["N", 0.8362, 0.4957, 0.0129], ["N", 0.9984, 0.8275, 0.0139], ["N", 0.9994, 0.3239, 0.0109], ["Ga", 0.1667, 0.6665, 0.0553], ["Ga", 0.3321, 0.9987, 0.0554], ["Ga", 0.1674, 0.1669, 0.0557], ["Ga", 0.3334, 0.4992, 0.0546], ["Ga", 0.5003, 0.833, 0.0553], ["Ga", 0.4997, 0.3333, 0.0543], ["Ga", 0.6662, 0.667, 0.0542], ["Ga", 0.8312, 0.9985, 0.0555], ["Ga", 0.6661, 0.1666, 0.0553], ["Ga", 0.8343, 0.5001, 0.0545], ["Ga", 0.0002, 0.8316, 0.055], ["Ga", 0.0006, 0.3327, 0.0545], ["N", 0.0, 0.5, 0.0685], ["N", 0.1667, 0.8333, 0.0685], ["N", 0.0, 0.0, 0.0685], ["N", 0.1667, 0.3333, 0.0685], ["N", 0.3333, 0.6667, 0.0685], ["N", 0.3333, 0.1667, 0.0685], ["N", 0.5, 0.5, 0.0685], ["N", 0.6667, 0.8333, 0.0685], ["N", 0.5, 0.0, 0.0685], ["N", 0.6667, 0.3333, 0.0685], ["N", 0.8333, 0.6667, 0.0685], ["N", 0.8333, 0.1667, 0.0685], ["Ga", 0.0, 0.5, 0.11], ["Ga", 0.1667, 0.8333, 0.11], ["Ga", 0.0, 0.0, 0.11], ["Ga", 0.1667, 0.3333, 0.11], ["Ga", 0.3333, 0.6667, 0.11], ["Ga", 0.3333, 0.1667, 0.11], ["Ga", 0.5, 0.5, 0.11], ["Ga", 0.6667, 0.8333, 0.11], ["Ga", 0.5, 0.0, 0.11], ["Ga", 0.6667, 0.3333, 0.11], ["Ga", 0.8333, 0.6667, 0.11], ["Ga", 0.8333, 0.1667, 0.11], ["N", 0.1667, 0.6667, 0.1235], ["N", 0.3333, 1.0, 0.1235], ["N", 0.1667, 0.1667, 0.1235], ["N", 0.3333, 0.5, 0.1235], ["N", 0.5, 0.8333, 0.1235], ["N", 0.5, 0.3333, 0.1235], ["N", 0.6667, 0.6667, 0.1235], ["N", 0.8333, 1.0, 0.1235], ["N", 0.6667, 0.1667, 0.1235], ["N", 0.8333, 0.5, 0.1235], ["N", 0.0, 0.8333, 0.1235], ["N", 1.0, 0.3333, 0.1235], ["Ga", 0.1667, 0.6667, 0.1649], ["Ga", 0.3333, 1.0, 0.1649], ["Ga", 0.1667, 0.1667, 0.1649], ["Ga", 0.3333, 0.5, 0.1649], ["Ga", 0.5, 0.8333, 0.1649], ["Ga", 0.5, 0.3333, 0.1649], ["Ga", 0.6667, 0.6667, 0.1649], ["Ga", 0.8333, 1.0, 0.1649], ["Ga", 0.6667, 0.1667, 0.1649], ["Ga", 0.8333, 0.5, 0.1649], ["Ga", 0.0, 0.8333, 0.1649], ["Ga", 1.0, 0.3333, 0.1649], ["N", 0.0, 0.5, 0.1785], ["N", 0.1667, 0.8333, 0.1785], ["N", 0.0, 0.0, 0.1785], ["N", 0.1667, 0.3333, 0.1785], ["N", 0.3333, 0.6667, 0.1785], ["N", 0.3333, 0.1667, 0.1785], ["N", 0.5, 0.5, 0.1785], ["N", 0.6667, 0.8333, 0.1785], ["N", 0.5, 0.0, 0.1785], ["N", 0.6667, 0.3333, 0.1785], ["N", 0.8333, 0.6667, 0.1785], ["N", 0.8333, 0.1667, 0.1785], ["Ga", 0.0, 0.5, 0.2199], ["Ga", 0.1667, 0.8333, 0.2199], ["Ga", 0.0, 0.0, 0.2199], ["Ga", 0.1667, 0.3333, 0.2199], ["Ga", 0.3333, 0.6667, 0.2199], ["Ga", 0.3333, 0.1667, 0.2199], ["Ga", 0.5, 0.5, 0.2199], ["Ga", 0.6667, 0.8333, 0.2199], ["Ga", 0.5, 0.0, 0.2199], ["Ga", 0.6667, 0.3333, 0.2199], ["Ga", 0.8333, 0.6667, 0.2199], ["Ga", 0.8333, 0.1667, 0.2199], ["N", 0.1667, 0.6667, 0.2335], ["N", 0.3333, 1.0, 0.2335], ["N", 0.1667, 0.1667, 0.2335], ["N", 0.3333, 0.5, 0.2335], ["N", 0.5, 0.8333, 0.2335], ["N", 0.5, 0.3333, 0.2335], ["N", 0.6667, 0.6667, 0.2335], ["N", 0.8333, 1.0, 0.2335], ["N", 0.6667, 0.1667, 0.2335], ["N", 0.8333, 0.5, 0.2335], ["N", 0.0, 0.8333, 0.2335], ["N", 1.0, 0.3333, 0.2335], ["H", 0.3333, 1.0, 0.255], ["H", 0.1667, 0.1667, 0.255], ["H", 0.3333, 0.5, 0.255], ["H", 0.5, 0.8333, 0.255], ["H", 0.6667, 0.6667, 0.255], ["H", 0.6667, 0.1667, 0.255], ["H", 0.8333, 0.5, 0.255], ["H", 0.0, 0.8333, 0.255], ["H", 1.0, 0.3333, 0.255], ["O", 0.8521, 1.0, 0.7785], ["O", 0.9121, 0.8012, 0.7821], ["O", 0.4896, 0.8752, 0.8176], ["N", 0.6644, 0.8991, 0.6355], ["N", 0.137, 0.4822, 0.7411], ["O", 0.1647, 0.6202, 0.9161], ["Si", 0.1022, 0.4435, 0.8223], ["Al", 0.7178, 0.1587, 0.743], ["O", 0.2493, 0.9067, 0.8087], ["Si", 0.3468, 0.7236, 0.6994], ["O", 0.2885, 0.198, 0.8386], ["N", 0.4379, 0.6029, 0.9104], ["N", 0.6063, 0.2046, 0.7217], ["N", 0.4568, 0.9751, 0.6318], ["O", 0.3366, 0.6612, 0.9608], ["Si", 0.5912, 0.9935, 0.8399], ["O", 0.2115, 0.7477, 0.6995], ["O", 0.2906, 0.1541, 0.7869], ["O", 0.4334, 0.6337, 0.8499], ["O", 0.3702, 0.6354, 0.7809], ["Si", 0.1406, 0.1185, 0.9503], ["N", 0.6789, 0.6946, 0.8739], ["Si", 0.9008, 0.5231, 0.8373], ["Al", 0.7932, 0.7068, 0.7548], ["O", 0.1694, 0.4086, 0.631], ["O", 0.5026, 0.2118, 0.6641], ["Si", 0.5013, 0.0386, 0.8979], ["O", 0.2123, 0.6358, 0.8192], ["N", 0.5023, 0.5137, 0.9572], ["O", 0.4691, 0.8351, 0.6791], ["O", 0.9465, 0.4319, 0.632], ["N", 0.8869, 0.0055, 0.6807], ["O", 0.8536, 0.5847, 0.8635], ["O", 0.0665, 0.5061, 0.9614], ["O", 0.9054, 0.2191, 0.7352], ["O", 0.1471, 0.3588, 0.9123], ["Si", 0.2468, 0.6347, 0.7554], ["O", 0.2266, 0.4083, 0.8215], ["N", 0.6006, 0.2141, 0.9093], ["Si", 0.1914, 0.6655, 0.9489], ["Al", 0.3206, 0.9695, 0.9464], ["N", 0.9123, 0.1646, 0.6304], ["Al", 0.3068, 0.3003, 0.8078], ["N", 0.6378, 0.8516, 0.9589], ["O", 0.8745, 0.3624, 0.9193], ["O", 0.7217, 0.216, 0.7763], ["Si", 0.4785, 0.6475, 0.7533], ["O", 0.9204, 0.7737, 0.9035], ["Al", 0.0518, 0.4425, 0.9221], ["O", 0.174, 0.714, 0.7706], ["O", 0.8538, 0.8746, 0.7306], ["Si", 0.7926, 0.0396, 0.6551], ["O", 0.3894, 0.6914, 0.6321], ["Si", 0.3845, 0.0643, 0.6475], ["N", 0.6459, 0.7439, 0.7616], ["Si", 0.5067, 0.6392, 0.8789], ["N", 0.391, 0.717, 0.7332], ["Si", 0.904, 0.8779, 0.6966], ["N", 0.7561, 0.3871, 0.8213], ["Si", 0.5914, 0.3428, 0.8928], ["O", 0.2104, 0.2906, 0.959], ["Si", 0.755, 0.8577, 0.8585], ["N", 0.0994, 0.0809, 0.9155], ["Si", 0.1714, 0.2376, 0.8969], ["O", 0.8796, 0.9584, 0.8794], ["O", 0.3414, 0.3102, 0.9039], ["O", 0.6753, 0.9852, 0.7371], ["O", 0.2732, 0.0965, 0.961], ["O", 0.7524, 0.1479, 0.9529], ["Al", 0.3368, 0.5211, 0.6491], ["O", 0.8134, 0.7195, 0.6838], ["Si", 0.7879, 0.6394, 0.8878], ["Al", 0.5054, 0.684, 0.945], ["O", 0.9971, 0.025, 0.9662], ["O", 0.79, 0.8422, 0.8261], ["O", 0.6845, 0.3541, 0.959], ["Si", 0.0026, 0.9378, 0.8937], ["Si", 0.5433, 0.3911, 0.6549], ["O", 0.005, 0.4611, 0.8473], ["Si", 0.0083, 0.3266, 0.6465], ["N", 0.1821, 0.8029, 0.9602], ["O", 0.255, 0.9475, 0.6652], ["Si", 0.4438, 0.1241, 0.7354], ["N", 0.4385, 0.4854, 0.7443], ["Al", 0.555, 0.4322, 0.7273], ["O", 0.0564, 0.8871, 0.7014], ["Al", 0.0389, 0.3212, 0.7624], ["Si", 0.2958, 0.3227, 0.743], ["Si", 0.7308, 0.2697, 0.9356], ["O", 0.2994, 0.5659, 0.684], ["O", 0.4975, 0.1572, 0.8162], ["O", 0.0999, 0.1993, 0.8663], ["Si", 0.1558, 0.7394, 0.804], ["O", 0.7315, 0.128, 0.8274], ["Si", 0.2028, 0.8925, 0.6968], ["Al", 0.6742, 0.2518, 0.6854], ["N", 0.5793, 0.4551, 0.6882], ["Al", 0.6686, 0.5124, 0.9471], ["O", 0.4294, 0.0484, 0.7657], ["O", 0.1041, 0.9615, 0.8665], ["O", 0.6442, 0.9091, 0.8603], ["Al", 0.1629, 0.4223, 0.7062], ["N", 0.6811, 0.4971, 0.9085], ["O", 0.8117, 0.6473, 0.962], ["O", 0.9235, 0.6522, 0.6305], ["Si", 0.7564, 0.56, 0.6966], ["O", 0.499, 0.3991, 0.8103], ["N", 0.6778, 0.4142, 0.6313], ["Si", 0.8445, 0.4972, 0.6458], ["O", 0.1883, 0.2909, 0.7695], ["N", 0.485, 0.0053, 0.9624], ["N", 0.7431, 0.1367, 0.6756], ["Al", 0.9004, 0.1703, 0.6985], ["Al", 0.3479, 0.4281, 0.9306], ["O", 0.3109, 0.1251, 0.6273], ["O", 0.5841, 0.9677, 0.9134], ["O", 0.561, 0.3352, 0.8604], ["Si", 0.362, 0.0652, 0.7953], ["Si", 0.5742, 0.3234, 0.8254], ["O", 0.3184, 0.0044, 0.7173], ["Si", 0.132, 0.0934, 0.8463], ["O", 0.5084, 0.0321, 0.8639], ["N", 0.8202, 0.4614, 0.6805], ["N", 0.0284, 0.3323, 0.6807], ["Si", 0.6103, 0.9814, 0.9478], ["O", 0.9984, 0.6583, 0.8166], ["O", 0.0367, 0.0386, 0.8179], ["N", 0.4466, 0.4499, 0.637], ["O", 0.4047, 0.254, 0.7367], ["Si", 0.7494, 0.9122, 0.7519], ["Si", 0.4991, 0.8574, 0.6454], ["O", 0.3465, 0.98, 0.9098], ["N", 0.9768, 0.3449, 0.798], ["Si", 0.7972, 0.2656, 0.8058], ["Al", 0.3972, 0.6929, 0.8184], ["O", 0.2083, 0.2939, 0.7142], ["Si", 0.9032, 0.9191, 0.8007], ["N", 0.7445, 0.5574, 0.7327]]}, "structure_after_r2scan": {"lattice_angstrom": [[9.567, 5.524, 0.0], [-9.567, 5.524, 0.0], [0.0, 0.0, 47.241]], "sites_fractional": [["Ga", 0.9955, 0.4977, 0.5931], ["Ga", 0.1697, 0.8391, 0.5898], ["Ga", 0.0006, 0.0125, 0.5905], ["Ga", 0.1701, 0.3454, 0.5931], ["Ga", 0.3429, 0.6742, 0.5929], ["Ga", 0.3346, 0.1698, 0.5908], ["Ga", 0.4986, 0.4952, 0.5985], ["Ga", 0.67, 0.8426, 0.5975], ["Ga", 0.5013, 0.0047, 0.5936], ["Ga", 0.6664, 0.3434, 0.5948], ["Ga", 0.839, 0.6632, 0.5972], ["Ga", 0.8402, 0.1691, 0.5948], ["N", 0.1682, 0.6686, 0.5824], ["N", 0.3341, 0.0013, 0.5779], ["N", 0.168, 0.1763, 0.5804], ["N", 0.34, 0.5069, 0.5803], ["N", 0.5053, 0.8395, 0.5796], ["N", 0.4997, 0.3364, 0.5793], ["N", 0.6706, 0.6698, 0.585], ["N", 0.8314, 0.9994, 0.5792], ["N", 0.6718, 0.174, 0.5822], ["N", 0.8361, 0.5029, 0.5787], ["N", 0.0017, 0.8413, 0.582], ["N", 0.0027, 0.3379, 0.5789], ["Ga", 0.1668, 0.6654, 0.539], ["Ga", 0.3347, 0.0006, 0.5375], ["Ga", 0.1672, 0.1688, 0.5384], ["Ga", 0.3354, 0.5008, 0.5393], ["Ga", 0.5017, 0.8346, 0.539], ["Ga", 0.5013, 0.3353, 0.5389], ["Ga", 0.6667, 0.6669, 0.5415], ["Ga", 0.8311, 0.9992, 0.5385], ["Ga", 0.668, 0.1686, 0.5401], ["Ga", 0.833, 0.4999, 0.5386], ["Ga", 0.9983, 0.8331, 0.539], ["Ga", 0.9999, 0.3334, 0.5386], ["N", 0.0, 0.5, 0.5254], ["N", 0.1667, 0.8333, 0.5254], ["N", 0.0, 0.0, 0.5254], ["N", 0.1667, 0.3333, 0.5254], ["N", 0.3333, 0.6667, 0.5254], ["N", 0.3333, 0.1667, 0.5254], ["N", 0.5, 0.5, 0.5254], ["N", 0.6667, 0.8333, 0.5254], ["N", 0.5, 0.0, 0.5254], ["N", 0.6667, 0.3333, 0.5254], ["N", 0.8333, 0.6667, 0.5254], ["N", 0.8333, 0.1667, 0.5254], ["Ga", 0.0, 0.5, 0.484], ["Ga", 0.1667, 0.8333, 0.484], ["Ga", 0.0, 0.0, 0.484], ["Ga", 0.1667, 0.3333, 0.484], ["Ga", 0.3333, 0.6667, 0.484], ["Ga", 0.3333, 0.1667, 0.484], ["Ga", 0.5, 0.5, 0.484], ["Ga", 0.6667, 0.8333, 0.484], ["Ga", 0.5, 0.0, 0.484], ["Ga", 0.6667, 0.3333, 0.484], ["Ga", 0.8333, 0.6667, 0.484], ["Ga", 0.8333, 0.1667, 0.484], ["N", 0.1667, 0.6667, 0.4704], ["N", 0.3333, 1.0, 0.4704], ["N", 0.1667, 0.1667, 0.4704], ["N", 0.3333, 0.5, 0.4704], ["N", 0.5, 0.8333, 0.4704], ["N", 0.5, 0.3333, 0.4704], ["N", 0.6667, 0.6667, 0.4704], ["N", 0.8333, 1.0, 0.4704], ["N", 0.6667, 0.1667, 0.4704], ["N", 0.8333, 0.5, 0.4704], ["N", 0.0, 0.8333, 0.4704], ["N", 1.0, 0.3333, 0.4704], ["Ga", 0.1667, 0.6667, 0.429], ["Ga", 0.3333, 1.0, 0.429], ["Ga", 0.1667, 0.1667, 0.429], ["Ga", 0.3333, 0.5, 0.429], ["Ga", 0.5, 0.8333, 0.429], ["Ga", 0.5, 0.3333, 0.429], ["Ga", 0.6667, 0.6667, 0.429], ["Ga", 0.8333, 1.0, 0.429], ["Ga", 0.6667, 0.1667, 0.429], ["Ga", 0.8333, 0.5, 0.429], ["Ga", 0.0, 0.8333, 0.429], ["Ga", 1.0, 0.3333, 0.429], ["N", 0.0, 0.5, 0.4154], ["N", 0.1667, 0.8333, 0.4154], ["N", 0.0, 0.0, 0.4154], ["N", 0.1667, 0.3333, 0.4154], ["N", 0.3333, 0.6667, 0.4154], ["N", 0.3333, 0.1667, 0.4154], ["N", 0.5, 0.5, 0.4154], ["N", 0.6667, 0.8333, 0.4154], ["N", 0.5, 0.0, 0.4154], ["N", 0.6667, 0.3333, 0.4154], ["N", 0.8333, 0.6667, 0.4154], ["N", 0.8333, 0.1667, 0.4154], ["Ga", 0.0, 0.5, 0.374], ["Ga", 0.1667, 0.8333, 0.374], ["Ga", 0.0, 0.0, 0.374], ["Ga", 0.1667, 0.3333, 0.374], ["Ga", 0.3333, 0.6667, 0.374], ["Ga", 0.3333, 0.1667, 0.374], ["Ga", 0.5, 0.5, 0.374], ["Ga", 0.6667, 0.8333, 0.374], ["Ga", 0.5, 0.0, 0.374], ["Ga", 0.6667, 0.3333, 0.374], ["Ga", 0.8333, 0.6667, 0.374], ["Ga", 0.8333, 0.1667, 0.374], ["N", 0.1667, 0.6667, 0.3605], ["N", 0.3333, 1.0, 0.3605], ["N", 0.1667, 0.1667, 0.3605], ["N", 0.3333, 0.5, 0.3605], ["N", 0.5, 0.8333, 0.3605], ["N", 0.5, 0.3333, 0.3605], ["N", 0.6667, 0.6667, 0.3605], ["N", 0.8333, 1.0, 0.3605], ["N", 0.6667, 0.1667, 0.3605], ["N", 0.8333, 0.5, 0.3605], ["N", 0.0, 0.8333, 0.3605], ["N", 1.0, 0.3333, 0.3605], ["H", 0.3333, 1.0, 0.3389], ["H", 0.1667, 0.1667, 0.3389], ["H", 0.3333, 0.5, 0.3389], ["H", 0.5, 0.8333, 0.3389], ["H", 0.6667, 0.6667, 0.3389], ["H", 0.6667, 0.1667, 0.3389], ["H", 0.8333, 0.5, 0.3389], ["H", 0.0, 0.8333, 0.3389], ["H", 1.0, 0.3333, 0.3389], ["Ga", 0.0036, 0.4969, 0.9995], ["Ga", 0.1625, 0.825, 0.9992], ["Ga", 0.9947, 0.9953, 0.0035], ["Ga", 0.1705, 0.3258, 0.9985], ["Ga", 0.3335, 0.6664, 0.0019], ["Ga", 0.3273, 0.1568, 0.0009], ["Ga", 0.4977, 0.5002, 0.9976], ["Ga", 0.6621, 0.8333, 0.9981], ["Ga", 0.4912, 0.9954, 0.0011], ["Ga", 0.6675, 0.3319, 0.9997], ["Ga", 0.8313, 0.6662, 0.9994], ["Ga", 0.8262, 0.1608, 0.0007], ["N", 0.1645, 0.6604, 0.0147], ["N", 0.3259, 0.994, 0.015], ["N", 0.1669, 0.1643, 0.015], ["N", 0.3299, 0.4952, 0.0128], ["N", 0.4969, 0.8316, 0.0149], ["N", 0.4975, 0.3297, 0.0115], ["N", 0.6627, 0.6668, 0.0133], ["N", 0.8264, 0.9975, 0.014], ["N", 0.6652, 0.1662, 0.0137], ["N", 0.8359, 0.4966, 0.0129], ["N", 0.9983, 0.829, 0.0138], ["N", 0.9993, 0.325, 0.011], ["Ga", 0.1667, 0.6665, 0.0553], ["Ga", 0.3321, 0.9989, 0.0554], ["Ga", 0.1675, 0.1671, 0.0556], ["Ga", 0.3333, 0.4993, 0.0545], ["Ga", 0.5001, 0.8331, 0.0552], ["Ga", 0.4997, 0.3333, 0.0541], ["Ga", 0.666, 0.6672, 0.0542], ["Ga", 0.8311, 0.999, 0.0552], ["Ga", 0.6663, 0.1668, 0.055], ["Ga", 0.8342, 0.5001, 0.0544], ["Ga", 0.0001, 0.8318, 0.0549], ["Ga", 0.0004, 0.3323, 0.0542], ["N", 0.0, 0.5, 0.0685], ["N", 0.1667, 0.8333, 0.0685], ["N", 0.0, 0.0, 0.0685], ["N", 0.1667, 0.3333, 0.0685], ["N", 0.3333, 0.6667, 0.0685], ["N", 0.3333, 0.1667, 0.0685], ["N", 0.5, 0.5, 0.0685], ["N", 0.6667, 0.8333, 0.0685], ["N", 0.5, 0.0, 0.0685], ["N", 0.6667, 0.3333, 0.0685], ["N", 0.8333, 0.6667, 0.0685], ["N", 0.8333, 0.1667, 0.0685], ["Ga", 0.0, 0.5, 0.11], ["Ga", 0.1667, 0.8333, 0.11], ["Ga", 0.0, 0.0, 0.11], ["Ga", 0.1667, 0.3333, 0.11], ["Ga", 0.3333, 0.6667, 0.11], ["Ga", 0.3333, 0.1667, 0.11], ["Ga", 0.5, 0.5, 0.11], ["Ga", 0.6667, 0.8333, 0.11], ["Ga", 0.5, 0.0, 0.11], ["Ga", 0.6667, 0.3333, 0.11], ["Ga", 0.8333, 0.6667, 0.11], ["Ga", 0.8333, 0.1667, 0.11], ["N", 0.1667, 0.6667, 0.1235], ["N", 0.3333, 1.0, 0.1235], ["N", 0.1667, 0.1667, 0.1235], ["N", 0.3333, 0.5, 0.1235], ["N", 0.5, 0.8333, 0.1235], ["N", 0.5, 0.3333, 0.1235], ["N", 0.6667, 0.6667, 0.1235], ["N", 0.8333, 1.0, 0.1235], ["N", 0.6667, 0.1667, 0.1235], ["N", 0.8333, 0.5, 0.1235], ["N", 0.0, 0.8333, 0.1235], ["N", 1.0, 0.3333, 0.1235], ["Ga", 0.1667, 0.6667, 0.1649], ["Ga", 0.3333, 1.0, 0.1649], ["Ga", 0.1667, 0.1667, 0.1649], ["Ga", 0.3333, 0.5, 0.1649], ["Ga", 0.5, 0.8333, 0.1649], ["Ga", 0.5, 0.3333, 0.1649], ["Ga", 0.6667, 0.6667, 0.1649], ["Ga", 0.8333, 1.0, 0.1649], ["Ga", 0.6667, 0.1667, 0.1649], ["Ga", 0.8333, 0.5, 0.1649], ["Ga", 0.0, 0.8333, 0.1649], ["Ga", 1.0, 0.3333, 0.1649], ["N", 0.0, 0.5, 0.1785], ["N", 0.1667, 0.8333, 0.1785], ["N", 0.0, 0.0, 0.1785], ["N", 0.1667, 0.3333, 0.1785], ["N", 0.3333, 0.6667, 0.1785], ["N", 0.3333, 0.1667, 0.1785], ["N", 0.5, 0.5, 0.1785], ["N", 0.6667, 0.8333, 0.1785], ["N", 0.5, 0.0, 0.1785], ["N", 0.6667, 0.3333, 0.1785], ["N", 0.8333, 0.6667, 0.1785], ["N", 0.8333, 0.1667, 0.1785], ["Ga", 0.0, 0.5, 0.2199], ["Ga", 0.1667, 0.8333, 0.2199], ["Ga", 0.0, 0.0, 0.2199], ["Ga", 0.1667, 0.3333, 0.2199], ["Ga", 0.3333, 0.6667, 0.2199], ["Ga", 0.3333, 0.1667, 0.2199], ["Ga", 0.5, 0.5, 0.2199], ["Ga", 0.6667, 0.8333, 0.2199], ["Ga", 0.5, 0.0, 0.2199], ["Ga", 0.6667, 0.3333, 0.2199], ["Ga", 0.8333, 0.6667, 0.2199], ["Ga", 0.8333, 0.1667, 0.2199], ["N", 0.1667, 0.6667, 0.2335], ["N", 0.3333, 1.0, 0.2335], ["N", 0.1667, 0.1667, 0.2335], ["N", 0.3333, 0.5, 0.2335], ["N", 0.5, 0.8333, 0.2335], ["N", 0.5, 0.3333, 0.2335], ["N", 0.6667, 0.6667, 0.2335], ["N", 0.8333, 1.0, 0.2335], ["N", 0.6667, 0.1667, 0.2335], ["N", 0.8333, 0.5, 0.2335], ["N", 0.0, 0.8333, 0.2335], ["N", 1.0, 0.3333, 0.2335], ["H", 0.3333, 1.0, 0.255], ["H", 0.1667, 0.1667, 0.255], ["H", 0.3333, 0.5, 0.255], ["H", 0.5, 0.8333, 0.255], ["H", 0.6667, 0.6667, 0.255], ["H", 0.6667, 0.1667, 0.255], ["H", 0.8333, 0.5, 0.255], ["H", 0.0, 0.8333, 0.255], ["H", 1.0, 0.3333, 0.255], ["O", 0.8526, 0.0052, 0.7782], ["O", 0.9118, 0.8056, 0.7824], ["O", 0.4884, 0.8784, 0.8177], ["N", 0.6648, 0.9026, 0.6356], ["N", 0.1373, 0.4859, 0.7413], ["O", 0.1648, 0.6236, 0.9162], ["Si", 0.0995, 0.4481, 0.8226], ["Al", 0.7185, 0.1604, 0.7432], ["O", 0.2474, 0.9101, 0.8087], ["Si", 0.3479, 0.7274, 0.7], ["O", 0.2868, 0.2037, 0.8381], ["N", 0.4383, 0.6077, 0.9105], ["N", 0.6079, 0.206, 0.7217], ["N", 0.4538, 0.9744, 0.6321], ["O", 0.3356, 0.6631, 0.961], ["Si", 0.5901, 0.9971, 0.8399], ["O", 0.2142, 0.7541, 0.6996], ["O", 0.286, 0.1548, 0.7865], ["O", 0.4306, 0.6386, 0.8502], ["O", 0.3686, 0.6384, 0.7812], ["Si", 0.14, 0.1216, 0.9501], ["N", 0.6778, 0.6994, 0.874], ["Si", 0.8977, 0.5266, 0.8369], ["Al", 0.7922, 0.7099, 0.7553], ["O", 0.1699, 0.4118, 0.6309], ["O", 0.5049, 0.2149, 0.664], ["Si", 0.5004, 0.043, 0.8976], ["O", 0.2092, 0.6395, 0.8192], ["N", 0.5024, 0.5173, 0.9572], ["O", 0.4711, 0.8376, 0.6795], ["O", 0.9445, 0.4297, 0.6322], ["N", 0.8877, 0.0077, 0.6812], ["O", 0.8511, 0.5882, 0.8632], ["O", 0.0651, 0.5081, 0.9614], ["O", 0.9063, 0.2225, 0.7354], ["O", 0.1464, 0.3619, 0.9127], ["Si", 0.2466, 0.6381, 0.7558], ["O", 0.2234, 0.4127, 0.8225], ["N", 0.6005, 0.2187, 0.909], ["Si", 0.1906, 0.6671, 0.9489], ["Al", 0.3191, 0.9717, 0.9462], ["N", 0.9169, 0.164, 0.6303], ["Al", 0.3015, 0.3036, 0.8071], ["N", 0.6366, 0.8555, 0.9592], ["O", 0.8743, 0.3648, 0.9193], ["O", 0.7189, 0.2156, 0.7765], ["Si", 0.4786, 0.6526, 0.7538], ["O", 0.921, 0.7783, 0.9032], ["Al", 0.0515, 0.4463, 0.9215], ["O", 0.1729, 0.7172, 0.7706], ["O", 0.8521, 0.8753, 0.7307], ["Si", 0.7944, 0.0415, 0.6556], ["O", 0.3901, 0.6925, 0.6324], ["Si", 0.3849, 0.0671, 0.648], ["N", 0.6459, 0.7482, 0.7623], ["Si", 0.5062, 0.6458, 0.8789], ["N", 0.3918, 0.7233, 0.7338], ["Si", 0.9044, 0.8799, 0.6972], ["N", 0.7529, 0.3904, 0.821], ["Si", 0.5963, 0.3492, 0.8919], ["O", 0.2106, 0.2929, 0.9593], ["Si", 0.7537, 0.8624, 0.8583], ["N", 0.0985, 0.0846, 0.9154], ["Si", 0.171, 0.2415, 0.8968], ["O", 0.879, 0.9629, 0.8792], ["O", 0.3397, 0.3128, 0.904], ["O", 0.6761, 0.9877, 0.7365], ["O", 0.2713, 0.0974, 0.9613], ["O", 0.7514, 0.152, 0.9534], ["Al", 0.3359, 0.5222, 0.65], ["O", 0.8156, 0.7225, 0.6836], ["Si", 0.7879, 0.6448, 0.8874], ["Al", 0.505, 0.6876, 0.9449], ["O", 0.9972, 0.0286, 0.9664], ["O", 0.7871, 0.8475, 0.8259], ["O", 0.6841, 0.3571, 0.9589], ["Si", 0.0019, 0.9422, 0.8933], ["Si", 0.5437, 0.3931, 0.6553], ["O", 0.0017, 0.4652, 0.8475], ["Si", 0.0092, 0.3265, 0.647], ["N", 0.1823, 0.8049, 0.9605], ["O", 0.2539, 0.9524, 0.6656], ["Si", 0.4466, 0.1304, 0.7356], ["N", 0.4379, 0.4913, 0.7441], ["Al", 0.5552, 0.4401, 0.7274], ["O", 0.0565, 0.8891, 0.7023], ["Al", 0.0391, 0.3269, 0.7629], ["Si", 0.298, 0.3267, 0.7443], ["Si", 0.7298, 0.2732, 0.9352], ["O", 0.3009, 0.5693, 0.6847], ["O", 0.4941, 0.1605, 0.8161], ["O", 0.0984, 0.2034, 0.8664], ["Si", 0.1534, 0.7431, 0.8039], ["O", 0.7305, 0.1325, 0.8277], ["Si", 0.2043, 0.8981, 0.6974], ["Al", 0.678, 0.2553, 0.6859], ["N", 0.5809, 0.4595, 0.6882], ["Al", 0.6688, 0.5165, 0.9467], ["O", 0.4288, 0.0512, 0.7656], ["O", 0.1044, 0.9671, 0.8663], ["O", 0.6427, 0.9134, 0.8606], ["Al", 0.1655, 0.4237, 0.7072], ["N", 0.6829, 0.502, 0.9083], ["O", 0.8115, 0.6498, 0.9621], ["O", 0.9276, 0.6523, 0.6301], ["Si", 0.758, 0.5634, 0.6969], ["O", 0.4951, 0.4022, 0.8094], ["N", 0.6791, 0.4189, 0.6314], ["Si", 0.8455, 0.4988, 0.6462], ["O", 0.1935, 0.3013, 0.7712], ["N", 0.4838, 0.0082, 0.9624], ["N", 0.7482, 0.1427, 0.6752], ["Al", 0.903, 0.1735, 0.6989], ["Al", 0.3489, 0.4326, 0.93], ["O", 0.3126, 0.1277, 0.6274], ["O", 0.5833, 0.9724, 0.9134], ["O", 0.558, 0.3399, 0.8599], ["Si", 0.3595, 0.068, 0.795], ["Si", 0.571, 0.3274, 0.8246], ["O", 0.3194, 0.0136, 0.7172], ["Si", 0.1312, 0.0987, 0.846], ["O", 0.5072, 0.0362, 0.8638], ["N", 0.8225, 0.4648, 0.6808], ["N", 0.0347, 0.3338, 0.6809], ["Si", 0.6096, 0.9851, 0.9476], ["O", 0.996, 0.662, 0.8164], ["O", 0.0342, 0.0437, 0.818], ["N", 0.4455, 0.4508, 0.6373], ["O", 0.4108, 0.2625, 0.7375], ["Si", 0.7492, 0.9153, 0.7519], ["Si", 0.4994, 0.8592, 0.6459], ["O", 0.346, 0.9835, 0.9099], ["N", 0.9748, 0.35, 0.7981], ["Si", 0.7953, 0.2692, 0.8058], ["Al", 0.3938, 0.6961, 0.8186], ["O", 0.2047, 0.2917, 0.716], ["Si", 0.9016, 0.9236, 0.8007], ["N", 0.7441, 0.5622, 0.7328]]}, "definitions": "The barrier for holes is the channel's valence edge less the insulator's, and that for electrons is the insulator's conduction edge less the channel's. By our own rule, the glass's valence edge passes over one filled level for every 20 anions, which in oxides usually puts it 0.2 to 0.7 eV under the highest, and with nitrogen can put it further. Its conduction edge passes over up to as many empty levels that are spread over fewer than ten atoms.", "run_times": ["r²SCAN and HSE06 on the channel's crystal (4 atoms): 11 s on 16 vCPUs (Intel Xeon).", "melt, quench and vibrations of the glass with PET-MAD, 6 runs (123 atoms): 1,750 to 4,519 s each on 4 vCPUs (AMD EPYC, Intel Xeon).", "r²SCAN relaxation of the glass in the DFT code, 6 runs (123 atoms): 92 to 178 s each on 16 vCPUs (AMD EPYC, Intel Xeon).", "levels of the glass in the DFT code, once with HSE06 and twice with dielectric-dependent PBE0, 6 runs (123 atoms): 161 to 270 s each on 16 vCPUs (AMD EPYC, Intel Xeon).", "melt and quench of the insulator on the channel with PET-MAD, 10 runs (306 atoms): 695 to 3,487 s each on 16 vCPUs (AMD EPYC, Intel Xeon).", "r²SCAN relaxation of the stack in the DFT code, 10 runs (396 atoms): 318 to 1,191 s each on 16 vCPUs (AMD EPYC, Intel Xeon)."]}